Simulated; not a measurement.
{"material": "amorphous SiO₂/largely crystalline HfO₂ with an oxide layer of 50% Hg and 50% Ta", "family": "dipole layers between amorphous silica and largely crystalline hafnia", "design": {"dopant": "Hg", "codopant": "Ta", "share": 50}, "added_cations_1e14_per_cm2": {"Hg": 3.63, "Ta": 3.63}, "method": "Learned potentials made this structure. NEP89 quenched the two films, and PET-MAD relaxed them, and then, with every mass set to 25 u, melted the middle of the stack at 5000 K, held it at 3200 K for 4.5 ps, cooled it to 1400 K in 9 ps and then to 100 K, and relaxed it. r²SCAN at 500 eV (PAW, Γ point, dipole correction) then relaxed it for up to 12 steps, towards 0.12 eV/Å. Atoms tagged 0 stayed where the potentials put them, and those tagged 2 moved as one body. The undoped stacks' and crystalline oxides' values were calculated beforehand in the DFT code, with the same PAW files. A threshold shift is the vacuum step of a blank, which is the same stack with a layer of HfO₂, less this stack's.", "check_against_measurements": "This method missed its check: for six elements, differences between mean shifts were 0.32 V off, where 0.25 was allowed and predicting no change gives 0.44. That supports a large change's direction, and not its size. The other quantities are unchecked. No measured shift was compared for Hg.", "limits": "There is no silicon channel, gate metal or fixed charge, and the layer was put at the interface by hand. The potentials have no explicit long-range electrostatics. PET-MAD's energies favour large dipoles more than r²SCAN's do, so it probably exaggerates differences between layers. The slab's free faces can set its gap. The melt's height is fixed by an assumed volume for each oxide, which the added thickness mostly repeats.", "note": "This is one small glass. Its step scatters from glass to glass by 0.6 to 1.2 V, depending on the layer, so only the mean of many is a prediction. A state's shares are as the DFT code divides it among the atoms, and another division would give other shares.", "zero_of_the_shifts": "The blank only adds HfO₂ to HfO₂, which should shift nothing, yet its vacuum step lies 0.26 ± 0.05 V from that of the stack with no layer, for an unknown cause. So the zero of these shifts is unsure by about that much, and those from the blank were mostly more negative than the measured ones.", "r2SCAN": {"vacuum_step_hafnia_less_silica_eV": -1.39, "slab_gap_eV": 0.238, "highest_filled_state_shares": {"O": 0.94, "Si": 0.0, "Hf": 0.06, "Ta": 0.0, "Hg": 0.0}, "lowest_empty_state_shares": {"O": 0.69, "Si": 0.02, "Hf": 0.01, "Ta": 0.01, "Hg": 0.26}, "threshold_shift_V": 0.642, "largest_force_left_eV_per_angstrom": 0.722, "dopants": {"Hg": {"effective_coordination_number": 2.0, "oxygen_bond_angstrom": 2.016, "share_of_its_oxygens_on_Si": 0.57, "share_of_its_oxygens_on_Hf": 0.14}, "Ta": {"effective_coordination_number": 5.04, "oxygen_bond_angstrom": 1.937, "share_of_its_oxygens_on_Si": 0.18, "share_of_its_oxygens_on_Hf": 0.59}}, "Si_O_Si_bridges": 42, "oxygens_on_one_Si": 12, "O_O_bonds": 0}, "structure_from_the_learned_potentials": {"cell_angstrom": [10.5, 10.5, 29.0], "elements": "O Si Si O Si Si O O O O O O O O Si Si O Si O O Si O Si O O O O O O O O O Si Si Si Si O Si O O O O O O O O O Si Si Si O O Si O Si Si Si O O Si O Si O O O O O O O O Si O O O O Hf O Hf Hf O O Hf O O Hf O O O O O O O O O Hf O O O O Hf Hf O Hf Hf Hf O O Hf O Hf O O Hf Hf Hf O Hf O Hf Hf O Hf O O O O O O O O O O O O Hf O O Hf O O Hf Hf O O O O O Ta O Hg O O O Ta O Ta O Hg O Hg O O O O Ta Hg", "tags": "0011110101001001111010101000011110000011100111111000010001011110000010012121122121112112222211121212122112222122222112121111111221211112222112121111111111111111111111", "positions_angstrom": [[3.792, 8.636, 7.497], [7.759, 6.128, 5.764], [9.492, 0.98, 9.171], [4.402, 3.911, 16.945], [0.0, 8.709, 8.723], [2.194, 9.325, 10.884], [2.529, 9.743, 5.568], [1.513, 4.647, 11.041], [0.84, 8.974, 7.371], [9.669, 7.351, 8.752], [9.82, 1.981, 7.9], [0.315, 0.647, 5.88], [1.033, 8.683, 9.945], [5.934, 2.507, 5.474], [5.158, 8.145, 8.238], [5.518, 5.044, 16.665], [8.06, 7.093, 16.63], [3.146, 1.155, 8.96], [8.315, 3.201, 11.48], [5.305, 6.587, 7.856], [0.55, 1.035, 11.77], [7.894, 6.068, 7.375], [2.33, 3.26, 11.171], [7.062, 10.428, 5.428], [4.215, 4.871, 9.645], [6.581, 5.103, 5.316], [7.075, 1.338, 7.626], [5.059, 8.904, 5.19], [7.426, 7.683, 5.355], [5.108, 8.555, 9.744], [6.324, 4.717, 11.066], [7.163, 3.362, 8.936], [7.663, 4.104, 10.302], [0.003, 4.905, 5.903], [1.467, 10.311, 6.653], [2.9, 5.617, 5.697], [6.392, 8.9, 7.496], [5.436, 4.038, 5.781], [1.535, 2.254, 12.174], [3.819, 3.628, 11.848], [6.965, 1.091, 12.655], [0.161, 3.307, 5.75], [8.515, 2.015, 5.577], [5.417, 2.39, 10.238], [0.253, 1.208, 10.168], [8.155, 1.093, 10.148], [2.674, 2.525, 9.741], [8.191, 1.591, 11.742], [6.059, 2.095, 8.717], [7.073, 1.446, 6.007], [10.377, 5.223, 7.502], [4.625, 1.343, 8.205], [3.629, 8.592, 5.861], [8.726, 5.189, 9.759], [6.535, 8.962, 5.857], [9.963, 1.967, 6.28], [4.356, 5.309, 8.121], [1.342, 10.158, 12.038], [9.2, 5.596, 5.182], [2.536, 9.538, 16.841], [3.046, 10.436, 10.023], [4.954, 3.885, 10.731], [9.44, 9.934, 8.729], [1.372, 5.433, 5.229], [4.016, 4.548, 5.11], [2.956, 5.472, 7.322], [5.168, 4.098, 7.396], [2.117, 0.875, 7.726], [9.574, 1.084, 12.441], [3.246, 7.139, 5.289], [9.157, 5.873, 8.355], [8.469, 5.752, 14.349], [4.288, 7.491, 23.89], [2.628, 0.672, 16.626], [0.79, 10.305, 23.845], [5.796, 7.979, 16.618], [4.158, 7.283, 20.229], [0.79, 3.685, 22.355], [4.29, 8.937, 22.368], [5.632, 1.245, 18.307], [6.042, 5.1, 21.874], [2.294, 4.331, 19.294], [9.777, 7.678, 18.722], [4.702, 10.082, 13.326], [4.289, 3.684, 22.357], [6.955, 4.379, 16.301], [0.072, 6.269, 16.265], [6.042, 10.35, 21.884], [0.789, 5.051, 23.83], [7.788, 10.305, 23.845], [7.792, 5.052, 23.83], [2.54, 5.099, 21.874], [8.229, 3.754, 20.238], [8.23, 0.955, 19.498], [2.404, 0.407, 19.845], [7.787, 2.247, 23.886], [1.044, 6.025, 19.893], [7.787, 7.492, 23.889], [9.394, 9.858, 17.617], [6.039, 6.347, 23.46], [5.597, 5.966, 19.972], [4.288, 2.245, 23.888], [0.79, 8.939, 22.37], [4.239, 1.925, 17.221], [2.034, 5.72, 16.126], [2.54, 2.57, 22.073], [9.54, 7.824, 22.079], [7.79, 8.938, 22.369], [9.538, 10.351, 21.889], [6.202, 10.349, 19.618], [6.039, 7.824, 22.077], [2.539, 10.351, 21.886], [9.539, 6.346, 23.46], [9.538, 1.104, 23.469], [2.539, 6.347, 23.46], [4.279, 10.067, 20.261], [9.307, 5.653, 19.764], [0.79, 2.247, 23.885], [9.509, 2.489, 19.224], [6.039, 1.1, 23.467], [0.954, 8.987, 20.328], [9.543, 9.77, 19.657], [3.881, 8.762, 16.33], [0.393, 0.911, 19.678], [7.548, 6.393, 20.05], [1.57, 3.944, 17.467], [7.771, 9.115, 20.333], [9.539, 2.572, 22.075], [4.294, 10.303, 23.842], [1.209, 8.708, 16.43], [4.291, 5.051, 23.831], [4.249, 4.36, 20.1], [6.054, 8.908, 18.283], [2.281, 6.809, 14.382], [0.88, 2.752, 15.912], [9.54, 5.099, 21.873], [6.038, 2.572, 22.074], [7.788, 3.686, 22.356], [2.54, 7.825, 22.078], [0.642, 3.537, 20.185], [2.309, 7.526, 19.568], [2.539, 1.102, 23.468], [6.423, 9.224, 15.209], [0.79, 7.491, 23.889], [9.258, 4.611, 18.052], [9.916, 1.903, 17.266], [9.331, 9.142, 15.283], [6.082, 0.376, 14.303], [2.536, 9.37, 18.479], [3.349, 8.586, 13.865], [0.333, 1.068, 14.954], [2.026, 4.102, 14.995], [3.005, 8.154, 11.612], [8.717, 5.104, 16.068], [2.977, 2.118, 18.996], [9.758, 8.012, 16.804], [5.081, 6.217, 15.623], [7.044, 6.774, 13.317], [7.799, 1.06, 15.246], [1.867, 5.808, 12.648], [5.722, 6.019, 17.971], [9.782, 3.738, 15.392], [5.071, 1.45, 15.406], [2.724, 6.235, 18.004], [9.37, 0.451, 15.926], [5.572, 7.842, 11.576]]}, "structure_after_r2SCAN": {"cell_angstrom": [10.5, 10.5, 29.0], "elements": "O Si Si O Si Si O O O O O O O O Si Si O Si O O Si O Si O O O O O O O O O Si Si Si Si O Si O O O O O O O O O Si Si Si O O Si O Si Si Si O O Si O Si O O O O O O O O Si O O O O Hf O Hf Hf O O Hf O O Hf O O O O O O O O O Hf O O O O Hf Hf O Hf Hf Hf O O Hf O Hf O O Hf Hf Hf O Hf O Hf Hf O Hf O O O O O O O O O O O O Hf O O Hf O O Hf Hf O O O O O Ta O Hg O O O Ta O Ta O Hg O Hg O O O O Ta Hg", "tags": "0011110101001001111010101000011110000011100111111000010001011110000010012121122121112112222211121212122112222122222112121111111221211112222112121111111111111111111111", "positions_angstrom": [[3.792, 8.636, 7.497], [7.759, 6.128, 5.764], [9.56, 0.985, 9.165], [4.795, 4.159, 16.496], [0.08, 8.677, 8.756], [2.226, 9.432, 10.892], [2.529, 9.743, 5.568], [1.517, 4.685, 10.966], [0.84, 8.974, 7.371], [9.717, 7.34, 8.786], [9.82, 1.981, 7.9], [0.315, 0.647, 5.88], [1.176, 8.62, 9.957], [5.934, 2.507, 5.474], [5.158, 8.145, 8.238], [5.916, 5.283, 16.23], [8.402, 7.353, 16.3], [3.154, 1.196, 8.936], [8.359, 3.259, 11.427], [5.305, 6.587, 7.856], [0.565, 1.112, 11.782], [7.894, 6.068, 7.375], [2.35, 3.312, 11.12], [7.062, 10.428, 5.428], [4.21, 4.901, 9.648], [6.581, 5.103, 5.316], [7.075, 1.338, 7.626], [5.059, 8.904, 5.19], [7.426, 7.683, 5.355], [5.11, 8.453, 9.781], [6.332, 4.753, 11.063], [7.177, 3.4, 8.908], [7.65, 4.15, 10.274], [0.003, 4.905, 5.903], [1.467, 10.311, 6.653], [2.9, 5.617, 5.697], [6.392, 8.9, 7.496], [5.436, 4.038, 5.781], [1.563, 2.324, 12.149], [3.822, 3.663, 11.826], [6.934, 1.163, 12.428], [0.161, 3.307, 5.75], [8.515, 2.015, 5.577], [5.425, 2.444, 10.203], [0.295, 1.269, 10.177], [8.203, 1.119, 10.086], [2.679, 2.564, 9.7], [8.238, 1.66, 11.631], [6.05, 2.149, 8.673], [7.073, 1.446, 6.007], [10.377, 5.223, 7.502], [4.625, 1.343, 8.205], [3.629, 8.592, 5.861], [8.717, 5.239, 9.768], [6.535, 8.962, 5.857], [9.963, 1.967, 6.28], [4.356, 5.309, 8.121], [1.338, 10.213, 12.03], [9.2, 5.596, 5.182], [2.827, 9.84, 16.448], [3.095, 10.492, 10.034], [4.967, 3.928, 10.722], [9.541, 9.913, 8.84], [1.372, 5.433, 5.229], [4.016, 4.548, 5.11], [2.956, 5.472, 7.322], [5.168, 4.098, 7.396], [2.117, 0.875, 7.726], [9.566, 1.132, 12.416], [3.246, 7.139, 5.289], [9.157, 5.873, 8.355], [9.301, 6.196, 14.03], [4.672, 7.715, 23.48], [2.869, 0.981, 16.413], [1.174, 10.529, 23.435], [6.499, 8.034, 16.316], [4.608, 7.561, 19.839], [1.174, 3.909, 21.945], [4.674, 9.161, 21.958], [6.049, 1.621, 17.968], [6.426, 5.324, 21.463], [2.697, 4.549, 18.992], [10.165, 7.972, 18.341], [4.774, 10.162, 13.088], [4.673, 3.908, 21.947], [7.358, 4.712, 15.712], [0.531, 6.498, 16.049], [6.425, 10.574, 21.473], [1.173, 5.274, 23.42], [8.171, 10.528, 23.434], [8.176, 5.276, 23.42], [2.924, 5.323, 21.464], [8.621, 4.01, 19.812], [8.59, 1.204, 19.118], [2.771, 0.587, 19.433], [8.171, 2.471, 23.476], [1.396, 6.28, 19.502], [8.171, 7.715, 23.478], [9.645, 10.098, 17.219], [6.422, 6.571, 23.05], [6.014, 6.194, 19.605], [4.671, 2.469, 23.478], [1.174, 9.162, 21.96], [4.567, 2.239, 16.992], [2.466, 5.81, 15.907], [2.924, 2.794, 21.663], [9.924, 8.048, 21.668], [8.173, 9.162, 21.959], [9.922, 10.574, 21.478], [6.601, 10.644, 19.218], [6.422, 8.048, 21.667], [2.922, 10.575, 21.476], [9.922, 6.569, 23.05], [9.922, 1.327, 23.059], [2.923, 6.57, 23.05], [4.663, 10.426, 19.785], [9.696, 5.865, 19.395], [1.173, 2.471, 23.474], [9.884, 2.711, 18.83], [6.422, 1.323, 23.057], [1.38, 9.254, 19.894], [9.913, 10.012, 19.281], [4.084, 9.099, 15.636], [0.758, 1.147, 19.232], [7.958, 6.655, 19.64], [1.981, 4.109, 17.113], [8.126, 9.358, 19.899], [9.922, 2.796, 21.664], [4.677, 10.527, 23.432], [1.475, 9.07, 16.05], [4.674, 5.274, 23.42], [4.654, 4.591, 19.709], [6.355, 9.28, 17.774], [2.596, 6.996, 14.154], [1.252, 2.88, 15.566], [9.924, 5.323, 21.462], [6.421, 2.795, 21.664], [8.172, 3.91, 21.945], [2.924, 8.049, 21.668], [0.99, 3.788, 19.791], [2.717, 7.733, 19.242], [2.923, 1.325, 23.058], [6.724, 9.278, 14.777], [1.173, 7.715, 23.479], [9.619, 4.852, 17.612], [10.229, 2.114, 16.859], [9.62, 9.35, 14.91], [6.268, 0.477, 14.117], [3.023, 9.478, 18.029], [3.614, 8.671, 13.677], [0.637, 1.218, 14.591], [2.364, 4.282, 14.639], [3.094, 8.318, 11.746], [9.19, 5.304, 15.676], [3.34, 2.383, 18.701], [10.175, 8.247, 16.45], [5.368, 6.516, 15.313], [8.116, 7.339, 12.898], [7.972, 1.164, 14.925], [1.965, 5.896, 12.511], [6.201, 6.17, 17.587], [10.156, 3.892, 14.998], [5.243, 1.536, 15.187], [3.176, 6.381, 17.722], [9.633, 0.654, 15.552], [6.509, 8.212, 11.188]]}, "run_times": ["melt and quench of 2 cells with the learned potential PET-MAD, 64 runs (166 atoms): 2,967 to 5,848 s each on 4 vCPUs (AMD EPYC, Intel Xeon).", "r²SCAN relaxation, 120 runs (166 atoms): 178 to 1,209 s each on 16 vCPUs (AMD EPYC, Intel Xeon).", "HSE06 single point, 3 runs (166 atoms): 631 to 930 s each on 16 vCPUs (AMD EPYC, Intel Xeon)."]}